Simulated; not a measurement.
{"material": "HfS₃ on WSi₂N₄", "family": "stacked monolayers of unlike semiconductors", "design": {"first": "WSi2N4", "second": "HfS3"}, "what": "The band offsets of one monolayer on another. The barrier for an electron is the second sheet's conduction edge less the first's, and for a hole the first's valence edge less the second's. Where a sheet's two faces are of different elements, the one named last faces the other sheet. A polar sheet's free structure may be given either way up. No sheet's stability was tested. Structures are Cartesian, in Å.", "method": "Each free sheet is relaxed in r²SCAN+rVV10 within its structure type, after a rough relaxation in PBEsol. Its band edges against the vacuum are HSE06's, with r²SCAN's shift by spin–orbit coupling. A slightly strained common cell, relaxed in r²SCAN+rVV10, adds the dipole that joining makes. It stands for a twisted or incommensurate stack, on which the spacing and binding depend. The sheets' mixing of states and screening of each other are left out, as are excitons, and an alloy is one ordered cell. All is in VASP, without spin polarisation.", "check_against_measurements": {"summary": "No barrier for electrons was scored against a measurement in this family. Five between dichalcogenides of Mo, W or Pt were missed by 0.07 eV on average (Baranowski 2017, Li 2021, Catanzaro 2023, Zhao 2024, Zhang 2025). The one that was found for another sheet, from MoS₂ into BN, is converted from two measurements for holes that disagree (Xing 2020, Huberich 2026), and the calculation is 1.3 eV under their mean. The barrier for holes failed its check, mostly through doubtful measurements that it missed by up to 2.8 eV, as from WSe₂ into SnS₂ (Zribi 2019). It was 0.4 to 0.5 eV too small into BN from three dichalcogenides (Ulstrup 2019, Sushko 2020, Magorrian 2022), and 0.4 too large from MoSe₂ into PbI₂ (Xiao 2020). From WS₂ into GaS it is 0.97 eV, against 0.58 for stoichiometric GaS and 0.92 for a sulphur-poor film (Lu 2021). The least change below is a guess from those misses. No binding energy was checked.", "properties": {"barrier for electrons": {"bar": "unchecked", "least_change_taken_as_resolved": "0.6 eV"}}, "failed": {"barrier for holes": "an error in a change of 1.12 eV, against a bar of 0.35 and 1.07 for predicting no change, mostly through three doubtful measurements among nine"}}, "first": {"name": "WSi2N4", "formula": "WSi2N4", "structure_type": "seven planes, like MoSi₂N₄", "edges_against_the_facing_vacuum_eV": {"r2SCAN": {"valence": -5.199, "conduction": -2.913}, "HSE06": {"valence": -5.583, "conduction": -2.824}, "HSE06_with_spin_orbit_shift": {"valence": -5.598, "conduction": -2.868}}, "edges_in_this_cell's_zone": ["Γ", "K"], "gap_eV": 2.73, "least_direct_gap_eV": 2.76, "vacuum_rise_from_far_to_facing_side_eV": 0.0, "before_relaxing": {"symbols": ["N", "Si", "N", "W", "N", "Si", "N"], "cell": [[2.9484, 0.0, 0.0], [-1.4742, 2.553389, 0.0], [0.0, 0.0, 21.318539]], "positions": [[1.4742, 0.85113, 7.0], [0.0, 1.70226, 7.643982], [0.0, 1.70226, 9.463982], [0.0, 0.0, 10.659269], [0.0, 1.70226, 11.854557], [0.0, 1.70226, 13.674557], [1.4742, 0.85113, 14.318539]]}, "relaxed": {"symbols": ["N", "Si", "N", "W", "N", "Si", "N"], "cell": [[2.895136, 0.0, 0.0], [-1.447568, 2.507261, 0.0], [0.0, 0.0, 20.969224]], "positions": [[1.447568, 0.835754, 7.0], [0.0, 1.671507, 7.492922], [0.0, 1.671507, 9.227917], [0.0, -0.0, 10.484612], [0.0, 1.671507, 11.741307], [0.0, 1.671507, 13.476302], [1.447568, 0.835754, 13.969224]]}}, "second": {"name": "HfS3", "formula": "HfS3", "structure_type": "chains of trigonal prisms, like ZrSe₃", "edges_against_the_facing_vacuum_eV": {"r2SCAN": {"valence": -6.212, "conduction": -4.74}, "HSE06": {"valence": -6.55, "conduction": -4.603}, "HSE06_with_spin_orbit_shift": {"valence": -6.542, "conduction": -4.604}}, "edges_in_this_cell's_zone": ["0.25 Å⁻¹ from Γ", "Γ"], "gap_eV": 1.937, "least_direct_gap_eV": 1.941, "vacuum_rise_from_far_to_facing_side_eV": 0.0, "before_relaxing": {"symbols": ["Hf", "Hf", "S", "S", "S", "S", "S", "S"], "cell": [[3.627681, 0.0, 0.0], [0.0, 5.182528, 0.0], [0.0, 0.0, 19.890601]], "positions": [[2.720761, 0.718521, 11.319666], [0.90692, 3.279243, 8.570935], [0.90692, 4.841576, 12.849191], [0.90692, 0.702165, 9.474437], [2.720761, 3.295599, 10.416165], [0.90692, 1.742153, 12.890601], [2.720761, 2.255611, 7.0], [2.720761, 4.338716, 7.041411]]}, "relaxed": {"symbols": ["Hf", "Hf", "S", "S", "S", "S", "S", "S"], "cell": [[3.589597, 0.0, 0.0], [0.0, 5.108571, 0.0], [0.0, 0.0, 19.871308]], "positions": [[2.692198, 0.693097, 11.312253], [0.897399, 3.247617, 8.559054], [0.897399, 4.76112, 12.862485], [0.897399, 0.693672, 9.459936], [2.692198, 3.247043, 10.411372], [0.897399, 1.72512, 12.871308], [2.692198, 2.215595, 7.0], [2.692198, 4.288166, 7.008822]]}}, "alignment": "type II, with electrons in HfS₃ and holes in WSi₂N₄, 1.07 eV apart", "barriers_from_first_into_second_eV": {"electron": -1.661, "hole": 0.868}, "stack": {"principal_strains": [[0.0192, 0.0071], [-0.0069, -0.0181]], "spacing_A": 3.315, "rigid_binding_meV_per_A2": 19.7, "rise_of_second_sheet_by_the_dipole_eV": 0.075, "before_relaxing": {"symbols": ["N", "Si", "N", "W", "N", "Si", "N", "N", "Si", "N", "W", "N", "Si", "N", "N", "Si", "N", "W", "N", "Si", "N", "N", "Si", "N", "W", "N", "Si", "N", "N", "Si", "N", "W", "N", "Si", "N", "N", "Si", "N", "W", "N", "Si", "N", "N", "Si", "N", "W", "N", "Si", "N", "N", "Si", "N", "W", "N", "Si", "N", "N", "Si", "N", "W", "N", "Si", "N", "N", "Si", "N", "W", "N", "Si", "N", "N", "Si", "N", "W", "N", "Si", "N", "N", "Si", "N", "W", "N", "Si", "N", "Hf", "Hf", "S", "S", "S", "S", "S", "S", "Hf", "Hf", "S", "S", "S", "S", "S", "S", "Hf", "Hf", "S", "S", "S", "S", "S", "S", "Hf", "Hf", "S", "S", "S", "S", "S", "S", "Hf", "Hf", "S", "S", "S", "S", "S", "S"], "cell": [[8.748561, 0.0, 0.0], [-2.947343, 10.219224, 0.0], [0.0, 0.0, 30.035532]], "positions": [[2.895416, 6.812816, 7.0], [4.356106, 5.961214, 7.492922], [4.356106, 5.961214, 9.227917], [4.350913, 7.664418, 10.484612], [4.356106, 5.961214, 11.741307], [4.356106, 5.961214, 13.476302], [2.895416, 6.812816, 13.969224], [4.361299, 4.25801, 7.0], [5.821989, 3.406408, 7.492922], [5.821989, 3.406408, 9.227917], [5.816796, 5.109612, 10.484612], [5.821989, 3.406408, 11.741307], [5.821989, 3.406408, 13.476302], [4.361299, 4.25801, 13.969224], [5.827181, 1.703204, 7.0], [7.287871, 0.851602, 7.492922], [7.287871, 0.851602, 9.227917], [7.282678, 2.554806, 10.484612], [7.287871, 0.851602, 11.741307], [7.287871, 0.851602, 13.476302], [5.827181, 1.703204, 13.969224], [-0.020771, 6.812816, 7.0], [1.439919, 5.961214, 7.492922], [1.439919, 5.961214, 9.227917], [1.434726, 7.664418, 10.484612], [1.439919, 5.961214, 11.741307], [1.439919, 5.961214, 13.476302], [-0.020771, 6.812816, 13.969224], [1.445112, 4.25801, 7.0], [2.905802, 3.406408, 7.492922], [2.905802, 3.406408, 9.227917], [2.900609, 5.109612, 10.484612], [2.905802, 3.406408, 11.741307], [2.905802, 3.406408, 13.476302], [1.445112, 4.25801, 13.969224], [2.910994, 1.703204, 7.0], [4.371684, 0.851602, 7.492922], [4.371684, 0.851602, 9.227917], [4.366491, 2.554806, 10.484612], [4.371684, 0.851602, 11.741307], [4.371684, 0.851602, 13.476302], [2.910994, 1.703204, 13.969224], [1.429534, 9.367622, 7.0], [2.890224, 8.51602, 7.492922], [2.890224, 8.51602, 9.227917], [5.832374, 0.0, 10.484612], [2.890224, 8.51602, 11.741307], [2.890224, 8.51602, 13.476302], [1.429534, 9.367622, 13.969224], [5.811603, 6.812816, 7.0], [-1.476268, 5.961214, 7.492922], [-1.476268, 5.961214, 9.227917], [-1.481461, 7.664418, 10.484612], [-1.476268, 5.961214, 11.741307], [-1.476268, 5.961214, 13.476302], [5.811603, 6.812816, 13.969224], [7.277486, 4.25801, 7.0], [-0.010385, 3.406408, 7.492922], [-0.010385, 3.406408, 9.227917], [-0.015578, 5.109612, 10.484612], [-0.010385, 3.406408, 11.741307], [-0.010385, 3.406408, 13.476302], [7.277486, 4.25801, 13.969224], [-0.005193, 1.703204, 7.0], [1.455497, 0.851602, 7.492922], [1.455497, 0.851602, 9.227917], [1.450304, 2.554806, 10.484612], [1.455497, 0.851602, 11.741307], [1.455497, 0.851602, 13.476302], [-0.005193, 1.703204, 13.969224], [-1.486653, 9.367622, 7.0], [-0.025963, 8.51602, 7.492922], [-0.025963, 8.51602, 9.227917], [2.916187, 0.0, 10.484612], [-0.025963, 8.51602, 11.741307], [-0.025963, 8.51602, 13.476302], [-1.486653, 9.367622, 13.969224], [4.345721, 9.367622, 7.0], [5.806411, 8.51602, 7.492922], [5.806411, 8.51602, 9.227917], [0.0, 0.0, 10.484612], [5.806411, 8.51602, 11.741307], [5.806411, 8.51602, 13.476302], [4.345721, 9.367622, 13.969224], [1.416135, 6.257905, 18.723279], [4.335572, 5.235795, 21.476478], [5.203236, 4.024746, 17.173047], [2.871443, 7.279367, 20.575596], [2.880265, 4.214332, 19.62416], [3.462753, 6.454041, 17.164224], [2.288955, 5.039658, 23.035532], [3.477121, 3.381264, 23.02671], [4.344784, 2.170215, 18.723279], [7.264222, 1.148106, 21.476478], [5.184542, 10.15628, 17.173047], [5.800092, 3.191678, 20.575596], [2.861571, 10.345866, 19.62416], [6.391402, 2.366351, 17.164224], [5.217604, 0.951969, 23.035532], [3.458428, 9.512798, 23.02671], [7.25474, 4.21406, 18.723279], [1.425616, 3.19195, 21.476478], [2.29328, 1.980901, 17.173047], [-0.038513, 5.235523, 20.575596], [-0.029691, 2.170487, 19.62416], [0.552797, 4.410196, 17.164224], [8.12756, 2.995813, 23.035532], [0.567166, 1.337419, 23.02671], [-1.512515, 10.345594, 18.723279], [1.406923, 9.323485, 21.476478], [2.274586, 8.112435, 17.173047], [2.890136, 1.147833, 20.575596], [-0.048384, 8.302021, 19.62416], [3.481446, 0.322507, 17.164224], [-0.639695, 9.127348, 23.035532], [0.548472, 7.468953, 23.02671], [4.326091, 8.30175, 18.723279], [-1.503033, 7.27964, 21.476478], [-0.63537, 6.068591, 17.173047], [5.781399, 9.323212, 20.575596], [5.790221, 6.258176, 19.62416], [6.372709, 8.497886, 17.164224], [5.198911, 7.083503, 23.035532], [6.387077, 5.425108, 23.02671]]}, "relaxed": {"symbols": ["N", "Si", "N", "W", "N", "Si", "N", "N", "Si", "N", "W", "N", "Si", "N", "N", "Si", "N", "W", "N", "Si", "N", "N", "Si", "N", "W", "N", "Si", "N", "N", "Si", "N", "W", "N", "Si", "N", "N", "Si", "N", "W", "N", "Si", "N", "N", "Si", "N", "W", "N", "Si", "N", "N", "Si", "N", "W", "N", "Si", "N", "N", "Si", "N", "W", "N", "Si", "N", "N", "Si", "N", "W", "N", "Si", "N", "N", "Si", "N", "W", "N", "Si", "N", "N", "Si", "N", "W", "N", "Si", "N", "Hf", "Hf", "S", "S", "S", "S", "S", "S", "Hf", "Hf", "S", "S", "S", "S", "S", "S", "Hf", "Hf", "S", "S", "S", "S", "S", "S", "Hf", "Hf", "S", "S", "S", "S", "S", "S", "Hf", "Hf", "S", "S", "S", "S", "S", "S"], "cell": [[8.748561, 0.0, 0.0], [-2.947343, 10.219224, 0.0], [0.0, 0.0, 30.143157]], "positions": [[2.897155, 6.819826, 7.00034], [4.35643, 5.963173, 7.478283], [4.35462, 5.956964, 9.215319], [4.348598, 7.657664, 10.46071], [4.354478, 5.957064, 11.705209], [4.355669, 5.961243, 13.442225], [2.895659, 6.819154, 13.911547], [4.363082, 4.265083, 7.000337], [5.822332, 3.408378, 7.478495], [5.820582, 3.402086, 9.215637], [5.814391, 5.103015, 10.461194], [5.820901, 3.402133, 11.705724], [5.821472, 3.40655, 13.441888], [4.361287, 4.263254, 13.912623], [5.829006, 1.71031, 7.000327], [7.288156, 0.853559, 7.478667], [7.286285, 0.847131, 9.215921], [7.280159, 2.547586, 10.461607], [7.286282, 0.846383, 11.707849], [7.287861, 0.851214, 13.446076], [5.826643, 1.708015, 13.915514], [-0.019289, 6.819861, 7.000124], [1.439994, 5.963089, 7.477874], [1.437357, 5.956752, 9.214784], [1.431878, 7.658114, 10.459436], [1.438247, 5.957133, 11.702125], [1.440292, 5.962324, 13.43692], [-0.01656, 6.819825, 13.915664], [1.446592, 4.264962, 7.0], [2.905904, 3.408308, 7.477666], [2.903582, 3.401845, 9.214532], [2.898254, 5.103022, 10.459094], [2.904192, 3.401834, 11.702094], [2.905895, 3.407375, 13.437889], [1.449107, 4.265147, 13.912113], [2.912544, 1.710103, 7.000046], [4.37191, 0.853494, 7.47788], [4.369803, 0.847106, 9.214644], [4.364201, 2.548137, 10.459334], [4.370055, 0.847251, 11.702369], [4.371591, 0.851004, 13.438499], [2.914463, 1.709491, 13.911761], [1.431176, 9.374542, 7.000401], [2.890537, 8.517945, 7.478093], [2.888597, 8.511698, 9.214984], [2.882814, 10.212629, 10.460031], [2.888868, 8.511985, 11.703603], [2.889273, 8.516687, 13.440221], [1.431592, 9.374014, 13.911626], [5.813392, 6.820029, 7.000893], [-1.476053, 5.96319, 7.478776], [-1.47844, 5.956769, 9.216169], [-1.484377, 7.65721, 10.461762], [-1.478389, 5.955727, 11.708528], [-1.476225, 5.961689, 13.446807], [5.812554, 6.817038, 13.922385], [7.279181, 4.265249, 7.000717], [-0.010292, 3.408362, 7.478582], [-0.01301, 3.401909, 9.215843], [-0.01882, 5.102509, 10.460958], [-0.013103, 3.401819, 11.707455], [-0.010002, 3.406922, 13.445366], [7.278807, 4.263027, 13.926494], [-0.003594, 1.710372, 7.000815], [1.45557, 0.853472, 7.478345], [1.452753, 0.84708, 9.215428], [1.447046, 2.548205, 10.460247], [1.453171, 0.84755, 11.705353], [1.455447, 0.853338, 13.441703], [-0.002985, 1.70939, 13.922735], [-1.485126, 9.374708, 7.00026], [-0.025929, 8.517892, 7.478142], [-0.028755, 8.511449, 9.215229], [-0.034236, 10.212583, 10.45979], [-0.028305, 8.512015, 11.704809], [-0.025195, 8.517904, 13.441548], [-1.48386, 9.375723, 13.920283], [4.347559, 9.374777, 7.000488], [5.806685, 8.51801, 7.47882], [5.804644, 8.511494, 9.216184], [5.798406, 10.212082, 10.461725], [5.804693, 8.51104, 11.707888], [5.806815, 8.515489, 13.445502], [4.34656, 9.370703, 13.920716], [1.414518, 6.257905, 18.791245], [4.3361, 5.236581, 21.576557], [5.205047, 4.038385, 17.237893], [2.869672, 7.279407, 20.655621], [2.880652, 4.21561, 19.711787], [3.471977, 6.428569, 17.236548], [2.283431, 5.057662, 23.142878], [3.48207, 3.366698, 23.135542], [4.347359, 2.170115, 18.792566], [7.264895, 1.148461, 21.574897], [5.187043, 10.177448, 17.236463], [5.798196, 3.191218, 20.659925], [5.809506, 0.126531, 19.707791], [6.409377, 2.35183, 17.239277], [5.212764, 0.96914, 23.138713], [3.463337, 9.497487, 23.132546], [7.254715, 4.215006, 18.800798], [1.426455, 3.191804, 21.576191], [2.289825, 2.001879, 17.24003], [-0.036001, 5.237041, 20.660267], [-0.029652, 2.17039, 19.711599], [0.552669, 4.391289, 17.23289], [-0.626085, 3.013507, 23.141444], [0.57119, 1.321759, 23.136922], [1.436861, 0.125955, 18.792007], [1.407997, 9.323477, 21.572892], [2.276254, 8.121478, 17.21776], [2.891338, 1.147783, 20.656891], [-0.046469, 8.301488, 19.706628], [3.48671, 0.310441, 17.213198], [-0.642919, 9.147039, 23.137873], [0.553678, 7.454276, 23.133216], [4.325697, 8.302558, 18.792562], [-1.50204, 7.279422, 21.575345], [-0.648773, 6.081092, 17.239008], [5.781986, 9.323613, 20.658387], [5.790978, 6.259524, 19.711737], [-2.376538, 8.477695, 17.22434], [5.195347, 7.100149, 23.143157], [6.393518, 5.409437, 23.136747]]}}, "run_times": ["r²SCAN+rVV10 relaxation of a free sheet in VASP, on 11×11 k-points (7 atoms): 219 s on 16 vCPUs (AMD EPYC).", "r²SCAN and HSE06 bands of a free sheet in VASP, on 18×18 k-points (7 atoms): 476 s on 16 vCPUs (Intel Xeon).", "r²SCAN bands of a free sheet with spin–orbit coupling in VASP, on 36×36 k-points (7 atoms): 925 s on 16 vCPUs (AMD EPYC).", "r²SCAN+rVV10 relaxation of a free sheet in VASP, on 9×6 k-points (8 atoms): 1,474 s on 16 vCPUs (AMD EPYC).", "r²SCAN and HSE06 bands of a free sheet in VASP, on 14×10 k-points (8 atoms): 429 s on 60 vCPUs (Intel Xeon).", "r²SCAN bands of a free sheet with spin–orbit coupling in VASP, on 14×10 k-points (8 atoms): 334 s on 60 vCPUs (AMD EPYC).", "r²SCAN+rVV10 search for the stack's spacing in VASP, on 3×2 k-points (124 atoms): 1,605 s on 60 vCPUs (AMD EPYC).", "r²SCAN+rVV10 relaxation of the stack in VASP, on 3×2 k-points, 2 runs (124 atoms): 1,712 to 2,371 s each on 60 vCPUs (AMD EPYC).", "r²SCAN+rVV10 energy and dipole of the stack in VASP, on 3×2 k-points (124 atoms): 1,338 s on 60 vCPUs (AMD EPYC).", "r²SCAN+rVV10 energy and dipole of the stack's lower sheet in VASP, on 3×2 k-points (84 atoms): 1,401 s on 60 vCPUs (AMD EPYC).", "r²SCAN+rVV10 energy and dipole of the stack's upper sheet in VASP, on 3×2 k-points (40 atoms): 494 s on 60 vCPUs (AMD EPYC)."]}